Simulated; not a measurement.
{"formula": "La6AuS5", "space_group": "C2/m", "property": "orbital make-up of the electronic states", "method": {"name": "r²SCAN+rVV10, with Löwdin's projections of the states", "program": "our DFT code", "known_error": "In our tests on 61 crystals, our DFT code and VASP agreed within 0.05 eV on a centre and 1 point on a share nine times in ten, but another choice of orbitals often changes a share by 10 to 60% of itself, and typically moves a centre by 0.1 eV, or by 0.3 for an early metal's d and 0.7 for a metal's p."}, "notes": ["Our DFT code projects the states on free atoms' orbitals, made orthogonal by Löwdin's method, and our own script averages over energy, so counts and shares are approximate.", "A shell's centre is the mean energy of the middle 80% of its filled states, over all its element's atoms, and its marks are the means around their 10% and 90% points. Its count includes its share of the bonds, so a formally empty shell has one too.", "Energies are from the Fermi level, and states are counted down to −12 eV, or −17 for La 5d and S 3p. A shell may have gaps between its marks, so its centre is a mean and needn't be a level. Weight in a distant band can pull a mark far out, and the centre too.", "Densities of states are of both spins, and are converged to about 5%, except beside narrow peaks and in dips. Those at the Fermi level are averaged over about 0.1 eV, so beside a steep edge they take in its tail.", "The rest of the states lies in shells that aren't named, such as most elements' outer s, or in no orbital, as between the atoms. Most metals' empty p shells aren't projected on, so their neighbours' counts and shares take in part of that weight.", "The d shell of La is wide enough to take in part of the neighbours' states, so its weight in the filled states and at the Fermi level can be too high.", "The f shell of La is empty in the free atom, so its count is mixed in from other states, and its weight in the filled states and at the Fermi level depends much on the projection.", "These states are calculated without spin–orbit coupling, which would split Au 5d."], "structure": {"cell": {"a": 7.264, "b": 12.578, "c": 7.247, "beta": 109.46}, "sites": [["La", "4i", 0.2564, 0, 0.745], ["La", "8j", 0.2443, 0.3289, 0.7453], ["Au", "2a", 0, 0, 0], ["S", "2d", 0, 0.5, 0.5], ["S", "4g", 0, 0.3337, 0], ["S", "4h", 0, 0.1651, 0.5]], "relaxed_in": "r²SCAN+rVV10", "starting_structure": "a calculated one from the Alexandria database"}, "values": {"filled_shells": {"La 5d": {"electrons_per_atom": 2.1, "centre_eV": null, "lower_mark_eV": null, "upper_mark_eV": -0.3}, "La 4f": {"electrons_per_atom": 0.2, "centre_eV": -2.8, "lower_mark_eV": -5.0, "upper_mark_eV": -0.2}, "Au 5d": {"electrons_per_atom": 9.5, "centre_eV": -5.33, "lower_mark_eV": -5.5, "upper_mark_eV": -4.7}, "S 3p": {"electrons_per_atom": 4.5, "centre_eV": -4.47, "lower_mark_eV": -5.3, "upper_mark_eV": -3.8}}, "states_at_the_fermi_level_per_eV_per_atom": 0.54, "mean_states_per_eV_per_atom_in_ranges_from_the_fermi_level": {"−1.5 to 0 eV": 0.39, "−0.3 to 0 eV": 0.48, "0 to 0.3 eV": 0.51, "0 to 1.5 eV": 0.83}, "shares_at_the_fermi_level_percent": {"La 5d": 70, "La 4f": 12, "S 3p": 5, "Au 5d": 1, "the rest": 13}, "states_at_the_fermi_level_per_eV_per_atom_of_its_element": {"La 5d": 0.75, "La 4f": 0.13, "Au 5d": 0.043, "S 3p": 0.069}}, "ground_state": {"method": "r²SCAN+rVV10", "program": "our DFT code", "energy_above_hull_meV_per_atom": 29, "magnetic_order": "none"}, "notes_on_the_results": {"notes": ["Part of La 5d lies far down, among the s bands, which pull its lower mark down to −8.4 eV, and can pull its centre too, which comes out at −2.99 eV, so neither is given as a value.", "Within 1.5 eV of the Fermi level the density of states, per eV and atom and averaged over about 0.1 eV, is highest (1.58) at the upper end of that range. Unaveraged, it is under 0.002, as in a gap or a very light band, from about −3.52 to −1.27 eV."]}, "run_times": {"this_property": ["Our DFT code, r²SCAN+rVV10 single point with density of states (12 atoms, 180 k-points, 1,210-point k-mesh for the density of states): 59 s on 16 vCPUs (AMD EPYC)."]}}